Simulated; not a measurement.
{"title": "Infrared bands before and after a step. Ligand's swap with surface hydrogen, on Si(100)-(2×1), with one H on each dimer atom: HfCl₄ swaps Cl for the hydrogen of Si–H", "sort": "ligand's swap with surface hydrogen", "process": "Steps of this sort occur in area-selective deposition. These molecules and this surface are one of many combinations that were calculated for comparison, and need not be a working process.", "equation": "Si–H* + HfCl₄ → Si–Cl* + HfHCl₃", "notation": "A star marks what is bound to the surface.", "surface": "Si(100)-(2×1), with one H on each dimer atom", "molecules": ["HfCl₄, hafnium tetrachloride"], "series": [{"series": "on several surfaces: HfCl₄ swaps Cl for the hydrogen of X–H", "what_changes": "the surface", "here": "Si(100)-(2×1), with one H on each dimer atom"}, {"series": "on Si(100)-(2×1), with one H on each dimer atom: MCl₄ swaps Cl for the hydrogen of Si–H", "what_changes": "the central atom M", "here": "Hf"}, {"series": "on Si(100)-(2×1), with one H on each dimer atom: HfL₄ swaps L for the hydrogen of Si–H", "what_changes": "the ligand L", "here": "Cl"}], "method": {"structures": "The slab was cut from the bulk crystal, with 7 atomic layers and an H-capped back. The lowest 2 layers and their H are held. The cell has r²SCAN+rVV10's own lattice constants. This is the flat monohydride, whereas a wafer that was last cleaned in HF is rougher and richer in H. A learned potential (or in a few steps a rule) proposed the step's product, and r²SCAN+rVV10 in our DFT code relaxed it and the surface before the step. Lower forms may exist. The periodic cell is 10.87 by 10.87 Å at 90°, with about 10 Å of vacuum along z. For this record each method relaxed all but the 32 held atoms again, in that same cell, by our quasi-Newton optimiser on VASP's forces, to 0.015 eV/Å unless a doubt says otherwise.", "dft": "Plane-wave PAW DFT in VASP 6.6.1, with a cutoff of 520 eV, a 2×2 mesh of k-points shifted from Γ by 0.5 and 0.5 of a step, Gaussian smearing of 0.01 eV, a dipole correction, and no spin unless a note says so. A value is r²SCAN+rVV10's unless it names another method.", "vibrations": "Each method's force constants are from central differences of its forces, at ±0.03 Å, or ±0.015 Å for an H on C, N, O, F or another H. Only the atoms whose positions are listed move: the added and the reacting groups, some other groups whose bond to H the step stretches, shortens or turns, and some of the atoms that hold them. The others are held in place, and atoms that a translation of the slab relates share their constants.", "bands": "A band gathers nearby modes with one assignment, and gives their summed intensity and their mean wavenumber, weighted by the intensities of r²SCAN+rVV10's modes. Another method's modes, and those with every moving H replaced by D, are matched by overlap, and left out where that is poor. Modes under 300 cm⁻¹ aren't given, nor the slab's own, nor most that are dark because like groups move out of phase. A band's coupling is the kinetic energy that the held neighbours would have as free masses, as a share of its own. It's stated from 4%, where the band is less sure, and the band is left out from 8%, or from 30% for a ligand's own motion. Some that are given still lie among the slab's own phonons, and would mix with them.", "assignments": "Our code makes the assignments, by each bond's share of the potential energy and the bends' kinetic energies. Shares are rough for bends, and for bonds in a ring or a bridge, so a name with a share under half is unsure too. “On” lists a group's bonded neighbours, and a dash says nothing of a bond's order. A force constant is the Cartesian one between the bond's two atoms, along the bond, and not a valence one.", "intensities": "An intensity is the usual double-harmonic one, per mole of cells, for only the named directions of the field. The normal one is from the slope of the whole cell's dipole, so it includes the slab's screening, and is that for a field in the vacuum. That slope is found from the forces in fields of ±0.1 V/Å. The in-plane one sums both directions, from PBEsol's Born charges by perturbation theory, with no dipole correction. These are rough on so few k-points, and what their sum misses zero by is taken off the slab's own heavy atoms. ", "anharmonicity": "“With anharmonicity” is an estimate for stretches of H, which takes each bond as a Morse oscillator whose exponent is from DFT's forces at ±0.06 Å, with one exponent for all of a carbon's H. It's rough for hydrogen-bonded groups."}, "known_errors": ["Against 31 measured bands of groups on semiconductors, r²SCAN+rVV10's wavenumbers (with anharmonicity for stretches of H, and otherwise harmonic) are a median 0.6% off, or 12 cm⁻¹, with 12 too high. 30 are within 6%, and the worst is 7% off. Of 23 differences of 20 cm⁻¹ or more between like bands, 23 have the right sign, and their median error is 30%. That passed our marks, which were a median of 2.5%, nine in ten within 6%, four signs in five, and differences to 50%.", "Intensities weren't checked on surfaces. In 21 measured bands of 8 small gases, r²SCAN+rVV10's are a median 18% off, and lie between 0.7 and 1.6 times the measured ones, which are themselves unsure by 10 to 20%.", "On 10 structures, letting one more shell of atoms move moved the bands above 1200 cm⁻¹ by a median of under 0.1% (at most 0.9%), and moved or split the lower ones by a median 0.7% (at most 7.4%). The former's intensities of over 10 km/mol changed by a median of under 1% (at most 87%).", "On 10 structures, a cutoff of 800 eV with finer grids (or on a metal a finer k-mesh and semicore shells) moved the bands above 1200 cm⁻¹ by a median 0.4% (at most 0.9%), and moved or split the lower ones by a median 0.2% (at most 2.1%). The former's intensities of over 10 km/mol changed by a median 3% (at most 25%).", "Wavenumbers are unscaled, and are for this one structure at rest, with its periodic images moving in phase. Overtones, Fermi resonances, line widths, temperature, other conformers and sites, and coupling to groups that are held are all left out."], "before_the_step": {"moving_atoms": "SiH", "modes_given": "3 of 6", "bands": [{"assignment": "Si–H stretch of SiH on three Si", "at": "Si55", "modes": 1, "harmonic_per_cm": {"r²SCAN+rVV10": 2156, "rev-vdW-DF2": 2081, "PBEsol": 2095}, "with_anharmonicity_per_cm": 2075, "harmonic_with_D_per_cm": 1551, "bond_Å": {"r²SCAN+rVV10": 1.493, "rev-vdW-DF2": 1.505, "PBEsol": 1.506}, "force_constant_eV_per_Å2": 16.1}, {"assignment": "bend of SiH on three Si", "at": "Si55", "modes": 2, "harmonic_per_cm": {"r²SCAN+rVV10": 619, "rev-vdW-DF2": 592, "PBEsol": 583}, "range_per_cm": [613, 621], "harmonic_with_D_per_cm": 458, "normal_intensity_km_per_mol": {"r²SCAN+rVV10": 0.2, "rev-vdW-DF2": 0.2, "PBEsol": 0.1}}], "agreement": "rev-vdW-DF2's wavenumbers lie a mean 3.9% below r²SCAN+rVV10's. PBEsol's wavenumbers lie a mean 4.3% below r²SCAN+rVV10's.", "positions_Å": "Si55 8.66 10.36 13.69; H79 8.28 10.74 15.09"}, "after_the_step": {"moving_atoms": "SiCl", "modes_given": "1 of 6", "bands": [{"assignment": "Si–Cl stretch of Cl on Si", "at": "Cl82", "modes": 1, "harmonic_per_cm": {"r²SCAN+rVV10": 523, "rev-vdW-DF2": 501, "PBEsol": 515}, "bond_Å": {"r²SCAN+rVV10": 2.083, "rev-vdW-DF2": 2.102, "PBEsol": 2.088}, "force_constant_eV_per_Å2": 13.2}], "agreement": "rev-vdW-DF2's wavenumbers lie a mean 4.2% below r²SCAN+rVV10's. PBEsol's wavenumbers lie a mean 1.5% below r²SCAN+rVV10's.", "positions_Å": "Si55 8.66 10.36 13.65; Cl82 8.12 10.91 15.59"}, "difference_spectrum": {"about": "r²SCAN+rVV10's harmonic spectrum of the moving groups alone, after the step less before, for a field along the normal, with Gaussian lines 20 cm⁻¹ wide at half height. These are its largest peaks above 950 cm⁻¹ that come from the bands given, each as the km/mol of one line of the same height. A band that only shifts makes a loss beside a gain, though one of the two can be too low or too weak to be listed. Gases aren't included. Nor are any groups that were held, whose intensities can change by as much or more, as an adsorbate screens or turns them.", "peaks": [{"per_cm": 2156, "mostly": "Si–H stretch of SiH on three Si"}], "held_groups": "By PBEsol's forces in fields of ±0.1 V/Å, and with each bond as a local mode, the held bonds' stretches' summed normal intensity goes from 95 to 73 km/mol for 7 Si–H."}, "run_times": ["r²SCAN+rVV10 relaxation in VASP, after a rough warm-up in PBEsol, 2 runs (80 atoms): 338 to 353 s each on 32 vCPUs (AMD EPYC).", "r²SCAN+rVV10 force constants and dipole derivatives by finite differences in VASP, after a rough warm-up in PBEsol, 2 runs (80 atoms): 1,562 to 1,701 s each on 32 vCPUs (AMD EPYC).", "r²SCAN+rVV10 forces in two fields along the normal in VASP, after a rough warm-up in PBEsol, 2 runs (80 atoms): 286 to 317 s each on 32 vCPUs (AMD EPYC).", "rev-vdW-DF2 relaxation in VASP, after a rough warm-up in PBEsol, 2 runs (80 atoms): 439 to 490 s each on 16 vCPUs (Intel Xeon).", "rev-vdW-DF2 force constants and dipole derivatives by finite differences in VASP, after a rough warm-up in PBEsol, 2 runs (80 atoms): 1,225 to 1,860 s each on 16 vCPUs (AMD EPYC).", "rev-vdW-DF2 forces in two fields along the normal in VASP, after a rough warm-up in PBEsol, 2 runs (80 atoms): 443 to 817 s each on 16 vCPUs (AMD EPYC, Intel Xeon).", "PBEsol relaxation in VASP, after a rough warm-up in PBEsol, 2 runs (80 atoms): 174 to 270 s each on 16 vCPUs (AMD EPYC).", "PBEsol force constants and dipole derivatives by finite differences in VASP, after a rough warm-up in PBEsol, 2 runs (80 atoms): 920 to 1,066 s each on 16 vCPUs (AMD EPYC, Intel Xeon).", "PBEsol Born charges by perturbation theory in VASP, after a rough warm-up in PBEsol, 2 runs (80 atoms): 978 to 1,192 s each on 16 vCPUs (Intel Xeon).", "PBEsol forces in two fields along the normal in VASP, after a rough warm-up in PBEsol, 2 runs (80 atoms): 228 to 382 s each on 16 vCPUs (AMD EPYC)."]}